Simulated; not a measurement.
{"fragment": "Al(CH3CH(CH2)CH3)3I", "formula": "AlC12H27I", "abbreviations": {"CH3CH(CH2)CH3": "isobutyl, C4H9"}, "face": "Al₃Ta(110)", "about": "Part of a network of reactions for the thermal atomic layer deposition of Al3Ta on itself. The slab was cut from the crystal at rev-vdW-DF2's lattice (a = 3.846, c = 8.550 Å), and is 8.1 Å thick, with its lowest 57% of atoms held and Al outermost. In rev-vdW-DF2 it had the lowest surface energy of 23 endings of 9 low-index faces that aren't polar, each in its smallest cell, at chemical potentials midway between those of the film's equilibria with its two neighbouring solids. In rev-vdW-DF2's tests of this slab with Cl, CO and an adatom, a finer k-mesh than the energies' moved an energy of adsorption by up to 0.01 eV (0.7%), a wider cell (where the site was the same) by 0.01 eV (0.6%), and more held layers by 0.04 eV (2.3%), where the percentages are of those energies' mean size.", "method": "Plane-wave PAW DFT. rev-vdW-DF2 made the structures and vibrations, from starts that learned potentials proposed, and r²SCAN+rVV10, optB88-vdW and RPBE are single points on those structures. optB88-vdW is close kin to rev-vdW-DF2, so their agreement shows little, and RPBE has no dispersion, so it binds large fragments too weakly. A star marks what is adsorbed. Each fragment is alone in its cell on a clean face, where a film that grows is crowded and rough. Energies are electronic, with no zero-point energy unless they say so. The slab is Al88Ta24, with its lowest 64 atoms held, in a cell of 1.86 nm² by 30 Å, with a dipole correction. Its k-mesh is 2×2 shifted for structures and 3×3 shifted for energies, which are extrapolated from a Gaussian smearing of 0.2 eV. Each energy had a search for lower electronic states. rev-vdW-DF2's also tested for a magnet, and the other methods have spin only where it found one. Free molecules and solids were relaxed in rev-vdW-DF2 too, in cells and meshes of their own, and each method has one cutoff for them and the slab. Atoms count as bonded within 1.22 times the sum of their covalent radii plus 0.1 Å, and hollows of different stacking aren't told apart. Wavenumbers are with the slab held still, so by the reduced mass the stretch of a bond to one of its atoms is too low, by up to about half where that atom is much the lighter.", "search": "The learned potential PET-MAD relaxed 112 starts, which were made by docking it at random sites. It then tried 96 changes to the lowest. Another learned potential relaxed 144 more starts. DFT relaxed 4 of the proposed structures.", "known_errors": ["Against 9 binding energies of H, O and small molecules on Ru, Rh and Ir, derived from measurements, the mean absolute error was 0.33 eV (29% of the mean size) in rev-vdW-DF2, 0.49 (43%) in r²SCAN+rVV10, 0.33 (29%) in optB88-vdW and 0.29 (25%) in RPBE. In rev-vdW-DF2, all of them were too strong. RPBE's error is mostly that of NH₃ and two alkanes, which it binds too weakly or not at all. In rev-vdW-DF2, 7 differences between them of over 0.2 eV (0.61 on average) were 25% off, and 100% had the right sign. So rev-vdW-DF2 missed our pass mark (0.2 eV and 25%, with differences under 50% off and 85% right in sign). Trends between faces are barely tested. No measured case had a halogen, a precursor or a large ligand, or was on Mo or a compound.", "In all 26 whole reactions that were checked against tabulated enthalpies (of metal halides, carbonyls and RuO₄), all four methods put the way from the gaseous precursor to the film too far uphill, by a mean 1.6 to 1.9 eV a molecule (47% to 57% of the mean size). Their spread doesn't show this error, and how it's shared among the steps is unknown.", "A random 75 early fragments were searched again, about three times as hard and from another seed. In rev-vdW-DF2 that found a state over 0.1 eV lower (3% of a mean formation energy) in 6 of them, by at most 0.8 eV. The larger ones among them had had about 50 to 65 starts on PET-MAD, where later ones have 112."], "first_starts_that_became_something_else_on_PET-MAD": {"Al(CH3CH(CH2)CH3)3* + I*": 15, "Al(CH3CH(CH2)CH3)2* + CH3CH(CH2)CH3* + I*": 7, "Al(CH3CH(CH2)CH3)2I* + CH3CH(CH2)CH3*": 6, "Al(CH3CH(CH2)CH3)I* + 2 CH3CH(CH2)CH3*": 1}, "formation_energy_eV": {"reaction": "Al(solid) + 12 CH4(g) + HI(g) → Al(CH3CH(CH2)CH3)3I* + 11 H2(g)", "rev-vdW-DF2": 4.89, "r²SCAN+rVV10": 5.78, "optB88-vdW": 4.41, "RPBE": 8.48, "range": "4.07 eV, 69% of their mean size (1.37 eV without RPBE)", "signs": "agree"}, "in_rev-vdW-DF2": {"bonded": "I to 1 Al", "bonds_to_the_slab_Å": {"I41–Al(s)": [2.76]}, "own_bonds_Å": {"Al1–C2": 1.99, "C2–C5": 1.54, "C5–C7": 1.53, "C5–C11": 1.53, "Al1–C15": 2.0, "C15–C18": 1.54, "C18–C20": 1.53, "C18–C24": 1.53, "Al1–C28": 2.04, "C28–C31": 1.53, "C31–C33": 1.53, "C31–C37": 1.53, "Al1–I41": 2.88}, "bader_charge_e": -0.87, "bader_charges_e": {"Al1": 2.21, "C2": -0.66, "C5": 0.09, "C7": 0.03, "C11": 0.02, "C15": -0.66, "C18": 0.09, "C20": 0.02, "C24": 0.01, "C28": -0.65, "C31": 0.08, "C33": 0.02, "C37": 0.02, "I41": -0.73}, "work_function_eV": {"clean": 4.01, "with_it": 4.29}, "largest_move_of_a_slab_atom_Å": 0.16, "poses_and_their_eV_above_it_on_the_structures_mesh": [["I to 1 Al", 0.0], ["I to 1 Al", 0.08], ["I to 1 Al", 0.11]], "structure_Å": "Al1 0.00 0.00 3.86; C2 0.43 0.06 5.81; H3 1.52 0.07 5.97; H4 0.08 1.05 6.17; C5 -0.21 -1.03 6.69; H6 0.26 -2.00 6.43; C7 0.05 -0.78 8.18; H8 -0.42 0.17 8.49; H9 -0.37 -1.59 8.80; H10 1.13 -0.71 8.38; C11 -1.72 -1.16 6.42; H12 -2.17 -1.94 7.06; H13 -1.93 -1.43 5.37; H14 -2.23 -0.21 6.64; C15 -1.62 0.95 3.19; H16 -2.38 0.15 3.05; H17 -1.42 1.34 2.17; C18 -2.24 2.07 4.04; H19 -2.37 1.70 5.08; C20 -1.32 3.29 4.10; H21 -1.14 3.69 3.09; H22 -0.33 3.05 4.53; H23 -1.76 4.10 4.71; C24 -3.62 2.49 3.53; H25 -3.54 2.90 2.50; H26 -4.09 3.26 4.16; H27 -4.31 1.62 3.49; C28 0.26 -1.66 2.70; H29 0.77 -1.14 1.85; H30 -0.78 -1.91 2.40; C31 1.04 -2.90 3.11; H32 1.32 -3.48 2.17; C33 0.18 -3.87 3.92; H34 -0.17 -3.39 4.85; H35 -0.70 -4.18 3.35; H36 0.75 -4.77 4.20; C37 2.37 -2.57 3.78; H38 2.20 -2.07 4.75; H39 2.98 -1.90 3.16; H40 2.95 -3.48 3.97; I41 2.24 1.53 2.91; Al(s) 2.21 1.45 0.15"}, "run_times": ["a search for a fragment's poses with the learned potential PET-MAD (153 atoms): 1,593 s on 16 vCPUs (AMD EPYC).", "relaxations with a learned potential, and not DFT (153 atoms): 38 s on one shared H100.", "rev-vdW-DF2 relaxation of a slab, 5 runs (112 to 153 atoms): 74 to 604 s each on 16 vCPUs (AMD EPYC, Intel Xeon).", "rev-vdW-DF2 single point on a slab, with a search for lower electronic states, 2 runs (112 atoms): 42 to 542 s each on 16 vCPUs (AMD EPYC, Intel Xeon).", "r²SCAN+rVV10 single point on a slab, with a search for lower electronic states, 2 runs (112 to 153 atoms): 549 to 738 s each on 16 vCPUs (Intel Xeon).", "optB88-vdW single point on a slab, with a search for lower electronic states, 2 runs (112 to 153 atoms): 147 to 254 s each on 16 vCPUs (AMD EPYC, Intel Xeon).", "RPBE single point on a slab, with a search for lower electronic states, 2 runs (112 to 153 atoms): 93 to 138 s each on 16 vCPUs (Intel Xeon).", "a run of the DFT code that needed more memory (153 atoms): 288 s on 16 vCPUs (AMD EPYC).", "rev-vdW-DF2 single point on a slab, with a search for lower electronic states (153 atoms): 248 s on 32 vCPUs (Intel Xeon).", "rev-vdW-DF2 force constants of an adsorbate by finite differences in the DFT code, 7 runs (153 atoms): 1,053 to 2,322 s each on 16 vCPUs (AMD EPYC, Intel Xeon)."]}